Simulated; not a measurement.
{"formula": "Y2Mo3O12", "space_group": "C2/c", "property": "spin–orbit splittings at the band edges", "method": {"name": "r²SCAN with spin–orbit coupling", "program": "dft", "known_error": "In our tests on 11 semiconductors with no atom heavier than tellurium, r²SCAN's split-off energies were typically 5% under the measured ones (in Carrier and Wei, arXiv:cond-mat/0403409), while its gaps are usually too narrow, and its spin splittings have had only one test against measurement (Sakano et al., arXiv:1205.3005)."}, "notes": ["The bands, and so the gap, were made self-consistent with spin–orbit coupling, with no atom moved.", "The crystal has an inversion, which with time reversal keeps every level twofold, so no band's spins are split.", "Coordinates of k are in the reciprocal axes of the conventional cell.", "The remaining notes are on the crystal's structure and ground state.", "In a wide-gap oxide of Ti, V, Nb, Ta, Mo or W, the gap in r²SCAN is typically 0 to 15% below the measured edge of absorption, by our tests."], "values": {"r²SCAN_gap_without_the_coupling_eV": 3.58, "r²SCAN_gap_with_the_coupling_eV": 3.58, "valence_top_at": "near k = (0.72, 0, −0.17)", "conduction_bottom_at": "Γ", "valence_spin_splitting_meV": 0, "valence_spin_splitting_coefficient_α_eV_Å": 0, "conduction_spin_splitting_meV": 0, "conduction_spin_splitting_coefficient_α_eV_Å": 0}, "measured": ["Measured on Y2Mo3O12 (phase not stated): optical gap 4.1 eV (undoped, sol-gel sample, absorbs water, optical absorption)."], "structure": {"cell": {"a": 7.497, "b": 11.298, "c": 11.361, "beta": 109.1}, "sites": [["Y", "8f", 0.1667, 0.1229, 0.0907], ["Mo", "4e", 0, 0.8707, 0.25], ["Mo", "8f", 0.1487, 0.3886, 0.5598], ["O", "8f", 0.0523, 0.4622, 0.9144], ["O", "8f", 0.0526, 0.2823, 0.4462], ["O", "8f", 0.1282, 0.2079, 0.8907], ["O", "8f", 0.1368, 0.0454, 0.4569], ["O", "8f", 0.17, 0.04, 0.7199], ["O", "8f", 0.2363, 0.3139, 0.704]], "relaxed_in": "r²SCAN", "starting_structure": "a guess, made by putting other elements into another crystal's structure, and relaxing or resizing it with learned potentials"}, "ground_state": {"method": "r²SCAN", "program": "dft", "energy_above_hull_meV_per_atom": 0, "magnetic_order": "none"}, "notes_on_the_results": {"notes": ["Without the coupling, neither edge is a threefold level that lies clear of the other bands, so no split-off energy is given."]}, "run_times": {"this_property": ["r²SCAN+SOC single point with band energies (34 atoms, 24 k-points, with a search for the band edges over many further k-points): 36 s on 16 vCPUs (AMD EPYC)."]}}